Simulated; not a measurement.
{"formula": "WMoNi4", "space_group": "Pmmm", "property": "plasma frequency and Fermi velocity", "method": {"name": "r²SCAN", "program": "The DFT code and BoltzTraP2 26.3.1", "known_error": "In our tests on 28 metals, its plasma frequencies missed the measured ones by 13% in the median and were mostly too high, most of all in the magnets Fe and FeSn, at 1.7 and 2.6 times the measured."}, "notes": ["BoltzTraP2 interpolated the bands from 469 irreducible k-points. The sums over the Fermi surface are at 300 K, without spin–orbit coupling. The plasma frequency is Drude's, unscreened. All electrons are taken to have one mean free path λ, which isn't calculated. Correlations that make electrons heavier are left out."], "values": {"plasma_frequency_eV": 5.16, "rms_fermi_velocity_1e5_m_per_s": 4.37, "resistivity_times_mean_free_path_1e-16_ohm_m2": 9.02, "lowest_plasma_frequency_eV": 3.67, "highest_plasma_frequency_eV": 6.72, "resistivity_times_mean_free_path_along_best_axis_1e-16_ohm_m2": 5.89, "resistivity_times_mean_free_path_along_worst_axis_1e-16_ohm_m2": 15.9}, "structure": {"cell": {"a": 2.617, "b": 3.617, "c": 7.648}, "sites": [["W", "1a", 0, 0, 0], ["Mo", "1h", 0.5, 0.5, 0.5], ["Ni", "2q", 0, 0, 0.3304], ["Ni", "2t", 0.5, 0.5, 0.169]], "relaxed_in": "r²SCAN", "starting_structure": "a calculated one from the Alexandria database"}, "ground_state": {"method": "r²SCAN", "program": "dft", "energy_above_hull_meV_per_atom": 19, "magnetic_order": "none"}, "notes_on_the_results": {"notes": ["The plasma frequency is 6.72 eV along a, 4.62 along b and 3.67 along c, with a root mean square of 5.16. On their own k-mesh, these sums have 0.64 states per eV and atom at the Fermi level.", "The resistivity times λ is 5.89 × 10⁻¹⁶ Ω m² along a, 9.99 along b and 15.9 along c, with a harmonic mean of 9.02."]}, "run_times": {"this_property": ["r²SCAN single point with band energies, 2 runs (6 atoms, 616 k-points): 15 s (bands at 192 k-points) and 21 s (bands at 320 k-points) on 4 vCPUs (AMD EPYC).", "r²SCAN single point with band energies (6 atoms, 616 k-points, bands at 469 k-points): 7 s on 16 vCPUs (AMD EPYC).", "BoltzTraP2, band interpolation and Boltzmann transport, 2 runs (6 atoms, 8 bands): 8 s (469 irreducible k-points) and 9 s (192 irreducible k-points) on 4 vCPUs (AMD EPYC).", "Together these used 5.4 vCPU-minutes."]}}